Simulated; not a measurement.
{"formula": "RbBa4F10", "space_group": "I4/mmm", "property": "altermagnetism and spin splitting", "method": {"name": "r²SCAN", "program": "dft", "known_error": "Its classing of a given order agreed with a second analysis for all 137 antiferromagnets in our tests, so it is as sure as the calculated order and structure."}, "notes": ["These values belong to the calculated collinear order, which may well not be the real one, and another order would have others.", "The remaining notes are on the crystal's structure and ground state.", "r²SCAN can give a metal moments that are too large, or that the real one lacks, and can choose the wrong order."], "caution": "The crystal's structure or ground state is in some doubt; see the notes after the results.", "structure": {"cell": {"a": 4.372, "c": 32.151}, "sites": [["Rb", "2a", 0, 0, 0], ["Ba", "4e", 0, 0, 0.2017], ["Ba", "4e", 0, 0, 0.3949], ["F", "4d", 0, 0.5, 0.25], ["F", "8g", 0, 0.5, 0.0575], ["F", "8g", 0, 0.5, 0.1535]], "relaxed_in": "r²SCAN", "starting_structure": "a calculated one from the Alexandria database"}, "values": {"is_altermagnet": false, "largest_spin_moment_within_a_sphere_μB": 0.25}, "ground_state": {"method": "r²SCAN", "program": "dft", "energy_above_hull_meV_per_atom": 56, "magnetic_order": "antiferromagnetic", "kind_of_order_is_decided_in_this_method": false}, "notes_on_the_results": {"notes": ["In the calculated order, spins are parallel out to 3.09 Å, and opposed in all of the F2–F2 pairs at 3.70 Å and in none at 4.37 Å. An element's sites are numbered as they come in the structure. The real crystal's pattern can be another.", "It isn't an altermagnet, since an inversion takes one spin's atoms to the other's, which makes the two spins' bands the same at every k-point. None of the orders that were searched is one.", "The remaining notes are on the crystal's structure and ground state.", "The magnetic order is undecided, since the lowest states are too close to rank with confidence.", "A distortion to a lower symmetry strains the crystal by up to 2.2%, which is averaged out in the structure that is given.", "The ground state's Fermi level lies about 0.2 eV below a gap of about 7.1 eV, with 1 hole between them for every 15 atoms. The crystal's carriers and moments are those of holes in its anions' p bands. A functional without exact exchange spreads such holes too far, and so can a hybrid on the same symmetric structure. A real crystal would probably trap them, on single anions or in bonds between two, and not be a magnetic metal."]}}